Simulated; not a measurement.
{"formula": "ScInPo2", "space_group": "R-3m", "property": "relaxed structure and formation energy", "method": {"name": "r²SCAN+rVV10", "program": "our DFT code", "known_error": "On compounds with a large volume per atom in our tests, it missed measured formation enthalpies by 0.06 eV per atom and volumes by 1.7% on average."}, "notes": ["A learned potential took the relaxation's first steps, and DFT finished it. No distortion of lower symmetry was looked for, except any that an order of spins or orbitals brings, so the crystal may be unstable against one.", "The hull is built from a list of measured and predicted phases of these elements, in the same method. Most of those were relaxed by a learned potential and then loosely by DFT, which in a few left the potential's cell as it was.", "In our tests the cohesive energies of 22 transition metals missed by 0.4 eV per atom on average, and a compound carries its elements' errors in proportion.", "Without spin–orbit coupling, which lowers free atoms of Tl, Pb, Bi and Po, the cohesive energy is too high.", "The density takes Po's mass number as 209.", "Our list of phases has no other structure of this formula, so none was compared.", "Nearly all the compounds of Po from which the hull is built are copies of like elements' compounds, so a missing competing phase is likelier than usual.", "Polonium has no stable isotope, so this crystal is radioactive."], "structure": {"cell": {"a": 4.313, "c": 24.111}, "sites": [["Sc", "3a", 0, 0, 0], ["In", "3b", 0, 0, 0.5], ["Po", "6c", 0, 0, 0.2615]], "relaxed_in": "r²SCAN+rVV10", "before_relaxation": {"source": "a guess, made by putting other elements into another crystal's structure, with its cell estimated from like compounds, by learned potentials and a fit to DFT's volumes", "space_group": "R-3m", "cell": {"a": 4.364, "c": 24.685}, "sites": [["Sc", "3a", 0, 0, 0], ["In", "3b", 0, 0, 0.5], ["Po", "6c", 0, 0, 0.2636]]}}, "values": {"formation_energy_eV_per_atom": -0.739, "energy_above_hull_meV_per_atom": 31, "cohesive_energy_eV_per_atom": 3.68, "band_gap_eV": 0.0, "states_at_fermi_level_per_eV_per_atom": null, "unenhanced_sommerfeld_coefficient_mJ_per_K2_per_mol_of_atoms": null, "density_g_per_cm3": 7.41, "volume_Å3_per_atom": 32.36, "magnetic_order": "none", "formation_energy_with_spin_orbit_eV_per_atom": -0.64, "band_gap_with_spin_orbit_eV": 0.0, "states_at_fermi_level_with_spin_orbit_per_eV_per_atom": null, "dimensions_of_bonding": 3, "is_polar": false, "nearest_neighbours_Å": {"Sc–Po": 3.03, "In–Po": 3.38}, "neighbours": {"Sc": "6 Po at 3.03 Å [octahedron]", "In": "6 Po at 3.38 Å [octahedron, angles 79 to 101°]", "Po": "3 Sc at 3.03 Å and 3 In at 3.38 Å"}, "lowest_mixture_of_other_formulas": [{"formula": "Sc2Po3", "space_group": "P-1", "share_of_atoms": 0.625, "formation_energy_eV_per_atom": -1.115, "structure_is_by_analogy": true}, {"formula": "InPo", "space_group": "R3m", "share_of_atoms": 0.25, "formation_energy_eV_per_atom": -0.292, "structure_is_by_analogy": true}, {"formula": "In", "share_of_atoms": 0.125}], "energy_above_that_mixture_meV_per_atom": 31}, "notes_on_the_results": {"notes": ["The values with spin–orbit coupling rest on a further run, with no atom moved. All the others leave it out. In our tests on six compounds, our DFT code and VASP differed by 0.01 eV per atom on average in the coupling's effect on the formation energy. The states vary steeply with energy near the Fermi level, so their average can be far from the density at that level itself.", "The formation energy is relative to hcp Sc (ferromagnetic in r²SCAN+rVV10, unlike the real metal; the moments lower that metal by about 40 meV per Sc atom), fcc In and simple cubic Po.", "The relaxed crystal is itself among the listed phases, one built by analogy with a form of TlScTe₂.", "No moments survive from a start with parallel spins.", "It has no gap, as the valence and conduction bands overlap, by at least 0.46 eV.", "With spin–orbit coupling it has no gap, as the valence and conduction bands overlap by at least 0.44 eV. Without it there is none, as they overlap by at least 0.46 eV. The two overlaps come from different k-points, so a change in them needn't all be the coupling's.", "No value is given for the states at the Fermi level or the Sommerfeld coefficient, since the states vary too steeply with energy there for an average to describe them."]}, "run_times": {"relaxation_and_ground_state": ["The learned potential PET-MAD, first guess at the structure, which DFT may not use (4 atoms): 15 s on 4 vCPUs (AMD EPYC).", "Our DFT code, r²SCAN+rVV10 single point, 3 runs (4 atoms): from 9 s (256 k-points, light settings) to 24 s (81 k-points, spin-polarised) on 4 vCPUs (Intel Xeon), summing to 56 s.", "Our DFT code, r²SCAN+rVV10 relaxation, 2 runs (4 atoms): 1.7 min (338 k-points, 9 steps) and 3.1 min (196 k-points, 17 steps) on 4 vCPUs (Intel Xeon).", "Our DFT code, r²SCAN+rVV10 relaxation (4 atoms, 2,048 k-points, 9 steps): 71 s on 16 vCPUs (Intel Xeon).", "Our DFT code, r²SCAN+rVV10 single point with band energies, 3 runs (4 atoms, 392 k-points): from 17 s (bands at 15 k-points) to 38 s (bands at 180 k-points) on 4 vCPUs (Intel Xeon), summing to 73 s.", "Our DFT code, r²SCAN+rVV10 single point with band energies (4 atoms, 392 k-points, bands at 610 k-points): 14 s on 16 vCPUs (Intel Xeon).", "Our DFT code, r²SCAN+rVV10 single point with density of states (4 atoms, 1,323 k-points): 13 s on 16 vCPUs (Intel Xeon).", "Our DFT code, r²SCAN+rVV10+SOC single point with density of states (4 atoms, 1,323 k-points): 70 s on 16 vCPUs (Intel Xeon).", "Our DFT code, r²SCAN+rVV10+SOC single point with band energies (4 atoms, 1,323 k-points, bands at 9 k-points): 56 s on 16 vCPUs (Intel Xeon).", "Together these used 89 vCPU-minutes."]}}